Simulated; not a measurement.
{"formula": "Rb2CuMgCl5", "space_group": "Cmc2_1", "property": "refractive index and optical absorption", "method": {"name": "r²SCAN+rVV10 by independent particles, moved to HSE06's gap, without excitons, local fields, phonons or spin–orbit coupling", "program": "dft", "known_error": "In our tests on 54 crystals with direct gaps over 1.2 eV, it missed the refractive index measured below the gap by 3% on average, while Abbe numbers were about a quarter too high, and absorption near the edge was often only half the measured."}, "notes": ["The onsets share the error of HSE06's gap. In our tests on 80 compounds of Cu or Ag, HSE06 missed the measured gap by 0.35 eV on average, and was usually too narrow.", "The remaining notes are on the crystal's structure and ground state.", "r²SCAN binds monovalent Cu in halides too weakly against divalent Cu and the metal, by 0.3 to 0.5 eV for each Cu atom in our tests against measurement. So it makes the real CuCl, CuBr and CuI unstable, and halides with less Cu too stable.", "r²SCAN+rVV10 puts Cu's and Ag's filled d levels too high, so such a compound's gap is typically 1 to 2 eV too narrow, and can close."], "structure": {"cell": {"a": 3.898, "b": 18.761, "c": 12.812}, "sites": [["Rb", "4a", 0, 0.1168, 0], ["Rb", "4a", 0, 0.1292, 0.3825], ["Cu", "4a", 0, 0.4423, 0.2469], ["Mg", "4a", 0, 0.2075, 0.6769], ["Cl", "4a", 0, 0.0729, 0.6548], ["Cl", "4a", 0, 0.2887, 0.0475], ["Cl", "4a", 0, 0.3053, 0.3103], ["Cl", "4a", 0, 0.3362, 0.6896], ["Cl", "4a", 0, 0.4975, 0.3996]], "relaxed_in": "r²SCAN+rVV10", "starting_structure": "a calculated one from the Alexandria database"}, "values": {"refractive_index_at_long_wavelengths": 1.67, "electronic_permittivity": 2.78, "refractive_index_at_589_nm": 1.69, "refractive_index_at_589_nm_by_polarisation": {"along a": 1.7, "along b": 1.68, "along c": 1.68}, "birefringence_at_long_wavelengths": 0.022, "birefringence_at_589_nm": 0.025, "abbe_number": 45, "onset_of_direct_absorption_at_1_per_μm_eV": 4.18, "onset_above_band_gap_eV": 0.31, "onset_of_direct_absorption_at_10_per_μm_eV": 6.65, "direct_absorption_at_589_nm_per_μm": 0, "efficiency_of_an_ideal_solar_cell_0.5_μm_thick_by_direct_absorption_percent": 0.0}, "ground_state": {"method": "r²SCAN+rVV10", "program": "dft", "energy_above_hull_meV_per_atom": 43, "magnetic_order": "none"}, "notes_on_the_results": {"notes": ["Every transition is moved up by 1.37 eV, which makes the least direct gap 3.88 eV, as in HSE06. That is also its band gap.", "The transition across r²SCAN+rVV10's least direct gap, at Γ, is weak: its Kane energy 2|p|²/m is 0.28 eV, as a mean over polarisations (0.85 along a, 0.00 along b and 0.00 along c). The first transition at that point whose mean Kane energy is 1 eV or more lies 2.83 eV higher.", "Direct absorption that is under 1 per μm, but can still matter in a thick piece, begins at the least direct gap of 3.88 eV.", "Some polarisation reaches 1 per μm at 3.92 eV, and at 5.57 eV all of them do, a spread of 1.65 eV. By axis, it is first reached at 3.92 eV along a, 5.57 eV along b and 4.39 eV along c.", "Up to 11 eV, the mean ε₂, smoothed by 0.1 eV, has a peak of 4.6 at 10.4 eV."]}, "run_times": {"this_property": ["HSE06 single point with band energies (18 atoms, 20 k-points, bands at 2 k-points): 16 s on 16 vCPUs (AMD EPYC).", "r²SCAN+rVV10 single point with independent-particle optics (18 atoms, 40 k-points, 20-point k-mesh for the optics, 167 bands, k·p interpolation between the k-points): 3.9 min on 4 vCPUs (Intel Xeon).", "r²SCAN+rVV10 single point with independent-particle optics (18 atoms, 40 k-points, 1 k-point for the optics, 37 empty bands): 2.3 min on 4 vCPUs (Intel Xeon).", "Together these used 29 vCPU-minutes."]}}